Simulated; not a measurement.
{"formula": "LaSb5O12", "space_group": "R-3m", "property": "refractive index and optical absorption", "method": {"name": "r²SCAN by independent particles, moved to HSE06's gap, without excitons, local fields, phonons or spin–orbit coupling", "program": "dft", "known_error": "In our tests on 54 crystals with direct gaps over 1.2 eV, it missed the refractive index measured below the gap by 3% on average, while Abbe numbers were about a quarter too high, and absorption near the edge was often only half the measured."}, "notes": ["If p, d or f levels of Sb form a band edge, spin–orbit coupling mixes them, which can brighten a weak or forbidden transition, though not one that parity forbids. r²SCAN misplaces the f levels of La, so the transitions from or to them are unreliable.", "Coordinates of k are in the reciprocal axes of the conventional cell.", "The remaining notes are on the crystal's structure and ground state.", "The gap in r²SCAN is typically 20 to 30% too narrow, by our tests."], "structure": {"cell": {"a": 7.307, "c": 16.551}, "sites": [["La", "3a", 0, 0, 0], ["Sb", "6c", 0, 0, 0.3476], ["Sb", "9d", 0.5, 0, 0.5], ["O", "18h", 0.1247, 0.8753, 0.1338], ["O", "18h", 0.1317, 0.8683, 0.7167]], "relaxed_in": "r²SCAN", "starting_structure": "a measured one from the Crystallography Open Database"}, "values": {"refractive_index_at_long_wavelengths": 1.98, "electronic_permittivity": 3.93, "refractive_index_at_589_nm": 2.03, "birefringence_at_long_wavelengths": 0.001, "birefringence_at_589_nm": 0.002, "abbe_number": 30, "onset_of_direct_absorption_at_1_per_μm_eV": 4.95, "onset_above_band_gap_eV": 0.25, "onset_of_direct_absorption_at_10_per_μm_eV": 4.96, "direct_absorption_at_589_nm_per_μm": 0, "efficiency_of_an_ideal_solar_cell_0.5_μm_thick_by_direct_absorption_percent": 0.0}, "ground_state": {"method": "r²SCAN", "program": "dft", "energy_above_hull_meV_per_atom": 0, "magnetic_order": "none"}, "notes_on_the_results": {"notes": ["Every transition is moved up by 0.87 eV, which makes the least direct gap 4.95 eV, as in HSE06. The band gap in HSE06 is 4.70 eV, and without phonons nothing is absorbed between the two.", "The transition across r²SCAN's least direct gap, at a point near k = (0.26, 0.27, 0.03), is weak: its Kane energy 2|p|²/m is 0.64 eV, as a mean over polarisations (0.74 across c and 0.44 along c). The first transition at that point whose mean Kane energy is 1 eV or more lies 0.10 eV higher. But absorption is strong just above that gap, so the transition across the least direct gap doesn't describe the edge.", "Up to 12 eV, the mean ε₂, smoothed, has peaks of 3.7 at 5.2 eV, 3.9 at 6.8 eV and 5.1 at 9.5 eV.", "The onsets share the error of HSE06's gap. In our tests on crystals other than halides to which it gave 4 to 6 eV, HSE06 missed 14 measured band gaps by 0.4 eV on average, nearly always too narrow, and 28 edges of absorption by as much, either way."]}, "run_times": {"this_property": ["HSE06 single point with band energies (18 atoms, 3×3×3 k-mesh, bands at 5 k-points): 78 s on 16 vCPUs (AMD EPYC).", "r²SCAN single point with independent-particle optics, 2 runs (18 atoms, 4×4×4 k-mesh): 17 s (1 k-point for the optics, 44 empty bands) and 6.4 min (67 empty bands) on 4 vCPUs (Intel Xeon).", "Together these used 47 vCPU-minutes."]}}